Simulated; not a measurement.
{"formula": "BaY2ZnS5", "space_group": "I4/mcm", "property": "band gap under pressure", "method": {"name": "r²SCAN, from cells of slightly less and more volume with the shape and atoms relaxed, at 0 K", "program": "dft", "known_error": "In our tests of r²SCAN on nine mostly stiff crystals without moments, the gap's dE/d ln V was on average 1.0 eV from the measured one and its dE/dP 7 meV per GPa, though a soft crystal's error per GPa can be many times that."}, "notes": ["The remaining notes are on the crystal's structure and ground state.", "The gap in r²SCAN is typically 20 to 30% too narrow, by our tests."], "values": {"gap_slope_with_pressure_meV_per_GPa": -25.2, "gap_slope_with_log_volume_eV": 1.8, "least_direct_gap_slope_with_log_volume_eV": 1.8, "hydrostatic_bulk_modulus_GPa": 71.5}, "structure": {"cell": {"a": 7.705, "c": 13.502}, "sites": [["Ba", "4a", 0, 0, 0.25], ["Y", "8h", 0.1617, 0.6617, 0], ["Zn", "4b", 0, 0.5, 0.25], ["S", "4c", 0, 0, 0], ["S", "16l", 0.1486, 0.6486, 0.3694]], "relaxed_in": "r²SCAN", "starting_structure": "a guess, made by putting other elements into another crystal's structure, and relaxing or resizing it with learned potentials"}, "ground_state": {"method": "r²SCAN", "program": "dft", "energy_above_hull_meV_per_atom": 83, "band_gap_eV": 1.51, "magnetic_order": "none"}, "notes_on_the_results": {"notes": ["With 2% less and more volume (steps of 0.02 in ln V), and the shape and atoms relaxed, the pressure changes by +1.49 and −1.37 GPa, which is a bulk modulus of 71.5 GPa. Each 1% of volume changes a by 0.35% and c by 0.29%.", "The r²SCAN gap changes by −37 meV when squeezed and by +35 meV when stretched, so dE/d ln V is 1.80 eV and dE/dP is −25.2 meV per GPa.", "The gap stays direct, so the least direct gap has nearly the same slope."]}, "run_times": {"this_property": ["r²SCAN relaxation in a fixed cell, 5 runs (18 atoms, 5×5×5 k-mesh): from 6 s (1 step) to 18 s (4 steps) on 16 vCPUs (AMD EPYC), summing to 58 s.", "r²SCAN single point with band energies, 3 runs (18 atoms, 3×3×3 k-mesh, bands at 32 k-points): 7 to 9 s each on 16 vCPUs, summing to 25 s.", "Together these used 22 vCPU-minutes."]}}